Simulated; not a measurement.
{"material": "anatase TiO₂ with 2 Ga for Ti and 2 interstitial H in 8 formula units, in the lowest arrangement found, stress-free", "wanted": "its permittivity, soft modes and gap, as a capacitor's dielectric", "series": ["anatase TiO₂ with 2 M for Ti and 2 interstitial H in 8 formula units, in the lowest arrangement found, stress-free: M changes", "anatase TiO₂ with 2 Ga for Ti in 8 formula units, made neutral, in the lowest arrangement found, stress-free: what makes it neutral changes", "anatase TiO₂ with n times 1 Ga for Ti and 1 interstitial H, in the lowest arrangement found, stress-free: the share changes"], "method": "Plane-wave PAW DFT in VASP 6.6.1 (a patched build, r10), at 0 K and without spin, in a neutral periodic cell, Ti₆Ga₂H₂O₁₆. It has a cutoff of 600 eV, mostly the GW potentials, a correction for Pulay stress, and 8 k-points, moved a quarter of a step off Γ. The learned potential PET-MAD relaxed all 266 distinct arrangements of the added and missing atoms. It then searched for distortions from 222 shaken starts, and PBEsol relaxed its lowest 6 minima and went on from the lowest. The arrangements had two searches, of which the second and longer favoured symmetric ones, and replaced the first only if PBEsol put it 3 meV per formula unit lower. As the cell repeats, its added Ga atoms form endless sheets of sites under 4 Å apart. Each functional relaxed the atoms and the lattice itself, and went on downhill wherever a vibration at Γ was unstable, alone or with a strain, whose stiffness was taken from the learned potential. So only distortions with this cell's period were tried. Force constants are by central differences: along all 75 directions in PBEsol, and along the soft and polar ones (16 in r²SCAN+rVV10 and 12 in the LDA) in the others, with PBEsol's between the rest. Optical permittivities and Born charges are by perturbation theory, which VASP doesn't have for meta-GGAs. So each permittivity that is labelled r²SCAN+rVV10 has that functional's structure and forces, but PBEsol's optical part and Born charges on that structure. For fields of 1 MV/cm, the atoms are relaxed at fixed strain under the field's forces on their zero-field Born charges, with the symmetry that the field leaves. Gaps are on a finer mesh through Γ. A hybrid's is for the r²SCAN+rVV10 structure, as PBEsol's gap there plus the hybrid's change from it on a coarse mesh. The dielectric-dependent hybrid is PBE0 with its share of exact exchange set to 1 over PBEsol's mean optical permittivity there. In r²SCAN+rVV10 the force on an atom of Ga has a numerical ripple as it crosses the real-space grid. That was measured by sliding the whole crystal rigidly, at one k-point, and taken off the force constants, though some of it remains in the structure and in the values in a field. ", "definitions": "Permittivities are relative and at fixed strain, for one domain with classical ions at 0 K, and have no part from moving walls, hopping defects or carriers. a, b and c are the conventional axes of the ideal anatase structure, as this cell deforms them. Where it shears them, values along a, b and c are along the three perpendicular directions that lie nearest to them. A mean is a third of the trace. A numerical range is for every force constant being 0.1 eV/Å² stiffer or softer, and a permittivity is given as over a value where a direction that carries a dipole is too flat to resolve. The permittivity between two fields is the change in electric displacement over the change in field, each applied to the relaxed cell. An axis's soft mode is the lowest transverse vibration that gives at least a tenth of the ions' permittivity along it, or else the one that gives most. Where several give about a tenth, a slight change in the forces can change which that is. A negative frequency is an imaginary one. A polar distortion is one that allows a polarisation which the ions on their ideal sites wouldn't, and may be only a dopant's off-centring. Shifts are from the nearest ideal sites, less the anions' mean shift. Their polarisation has no part from the electrons, and includes that of the atoms that move around a dopant or vacancy, which isn't ferroelectricity. Space groups hold within 0.012 Å, and coordinations are Hoppe's effective ones. A cell's framework is the bonds of the cations on Ti's sites, up to 1.3 times each one's mean length. The cell counts as its phase while it keeps most of the ideal framework's bonds, gains few others, and keeps roughly its shape, so it may be tilted, distorted, or rebuilt around a dopant.", "known_errors": ["Against measurements, where the first method is judged by marks that were set beforehand. In these checks alone, a cell with any polar distortion counts as having a 1/ε of 0, since none of the measured crystals is ferroelectric.", "1/ε of rutile, anatase, SnO₂ and GeO₂ at room temperature, in r²SCAN+rVV10, PBEsol and the LDA: 7 values are off by a mean 27%, 31% and 21%, or with signs −23%, −31% and −19% (mark 20%). That misses.", "1/ε of rutile, titanates and BaZrO₃ under 50 K, in r²SCAN+rVV10, PBEsol and the LDA: 6 values are off by a mean 32%, 49% and 31%, or with signs −27%, −49% and −2.7% (mark 20%). That misses.", "1/ε between undoped oxides or their axes, in r²SCAN+rVV10, PBEsol and the LDA: 20 changes are off by 23%, 24% and 26% of their mean size (mark 50%); the sign is right in 20, 20 and 20 of 20 (mark 80%). That passes. Scored again afterwards, with each polar cell's own permittivity: 20 changes are off by 24%, 26% and 26% of their mean size; the sign is right in 20, 19 and 20 of 20.", "1/ε with doping or alloying, in rutile, perovskites and MgO, where Al in rutile has only a sign, in r²SCAN+rVV10, PBEsol and the LDA: 7 changes are off by 132%, 122% and 136% of their mean size (mark 50%); the sign is right in 8, 5 and 7 of 10 (mark 80%). That misses. Scored again afterwards, with each polar cell's own permittivity: 7 changes are off by 62%, 72% and 63% of their mean size; the sign is right in 8, 6 and 7 of 10.", "SrTiO₃'s permittivity between ±1 MV/cm at room temperature, from a fit that is probably extrapolated, and which of two directions in rutile a field lowers more, in r²SCAN+rVV10, PBEsol and the LDA: 1 value is off by 39%, 54% and 17%, or with signs 39%, 54% and 17% (mark 30%); the sign is right in 1, 1 and 1 of 1 (mark 100%). That misses.", "Undoped oxides' soft modes at room temperature, in r²SCAN+rVV10, PBEsol and the LDA: 11 values are off by a mean 17%, 27% and 15%, or with signs −14%, −27% and −9% (mark 15%). That misses.", "Undoped oxides' lattice constants at room temperature, in r²SCAN+rVV10, PBEsol and the LDA: 12 values are off by a mean 0.2%, 0.3% and 1.2%, or with signs −0.2%, −0.3% and −1.2% (mark 0.5%). That passes.", "Undoped oxides' optical permittivity, which for the first method is PBEsol's on its structure, in r²SCAN+rVV10, PBEsol and the LDA: 7 values are off by a mean 15%, 16% and 15%, or with signs 15%, 16% and 15% (mark 10%). That misses.", "Undoped oxides' gaps, mostly optical ones, in HSE06, the dielectric-dependent hybrid, r²SCAN+rVV10, PBEsol and the LDA: 18 values are off by a mean 8%, 6%, 29%, 42% and 40%, or with signs −2.6%, 3.0%, −29%, −42% and −40% (mark 10%); 11 changes are off by 38%, 20%, 38%, 48% and 43% of their mean size (mark 50%); the sign is right in 10, 11, 10, 9 and 10 of 11 (mark 80%). That passes.", "A ferroelectric cell's permittivity is that of one frozen domain. So a dopant or strain that makes it more polar can lower it here, and yet raise it at room temperature, by bringing the Curie point nearer. No such permittivity has a check against measurements.", "A finer k-mesh moved a soft mode's force constant by up to 0.1 eV/Å² in rutile, anatase and SrTiO₃, which is about 3% of a permittivity of 100, and 30% of one of 1,000. Equivalent axes can differ by as much. Four cases were repeated whole on finer meshes, which moved their gaps by under 1%.", "In the first 63 repeats in Quantum ESPRESSO, with other potentials, PBEsol's 1/ε differed by a median 3%. Soft crystals differed more: KTaO₃'s permittivity was about 330 here and 2,500 there, and BaO's 109 and 75.", "A doped cell is one arrangement, and not an average over them. So the arrangement, and the cell's shape, can decide the sign of a change, and of a trend with the share.", "The learned potential slightly favours polar forms. Of the first 135 cells that were searched again from another seed, two ended lower, by 1 and 4 meV per formula unit. "], "static_permittivity_along_a_b_c": {"r²SCAN+rVV10": [44.7, 44.7, 17.9], "PBEsol": [45.5, 45.5, 18.8], "LDA": [37.8, 37.8, 17.7]}, "mean_static_permittivity": {"r²SCAN+rVV10": 35.8, "PBEsol": 36.6, "LDA": 31.1}, "optical_permittivity_along_a_b_c": {"PBEsol on the r²SCAN+rVV10 structure": [6.18, 6.18, 5.26], "PBEsol": [6.19, 6.19, 5.26], "LDA": [6.23, 6.23, 5.26]}, "along b (the most polarisable axis in PBEsol)": {"static_permittivity's_numerical_range": {"r²SCAN+rVV10": [43.9, 45.6], "PBEsol": [44.6, 46.5], "LDA": [37.2, 38.5]}, "permittivity_between_fields_of_±1_MV_per_cm": {"r²SCAN+rVV10": 44.2, "PBEsol": 44.8, "LDA": 37.6}, "polarisation_gained_in_each_field_uC_per_cm2": {"r²SCAN+rVV10": [3.88, 3.76], "PBEsol": [3.94, 3.82], "LDA": [3.26, 3.21]}, "energy_stored_in_each_field_J_per_cm3": {"r²SCAN+rVV10": [1.94, 1.85], "PBEsol": [1.96, 1.88], "LDA": [1.63, 1.6]}}, "soft_mode_along_a_b_c_per_cm": {"r²SCAN+rVV10": [259, 259, 298], "PBEsol": [248, 248, 291], "LDA": [256, 256, 308]}, "its_share_of_the_ions'_permittivity": {"r²SCAN+rVV10": [0.15, 0.15, 0.4], "PBEsol": [0.13, 0.13, 0.29], "LDA": [0.17, 0.17, 0.19]}, "the_cell's_lowest_and_highest_optical_vibration_per_cm": {"PBEsol": [74, 2704]}, "gap_eV": {"r²SCAN+rVV10": 2.53, "PBEsol": 2.15, "LDA": 2.15, "HSE06": 3.69, "dielectric-dependent hybrid": 3.68}, "dielectric-dependent_hybrid's_share_of_exact_exchange": 0.17, "space_group": {"r²SCAN+rVV10": "P2_1, whose arrangement is itself polar", "PBEsol": "P2_1, whose arrangement is itself polar", "LDA": "P2_1, whose arrangement is itself polar"}, "a_b_c_A": {"r²SCAN+rVV10": [3.745, 3.745, 9.683], "PBEsol": [3.733, 3.733, 9.757], "LDA": [3.7, 3.7, 9.668]}, "angles_deg": {"r²SCAN+rVV10": [89.6, 89.6, 90.1], "PBEsol": [89.6, 89.6, 90.1], "LDA": [89.7, 89.7, 90.1]}, "volume_per_formula_unit_A3": {"r²SCAN+rVV10": 33.94, "PBEsol": 33.99, "LDA": 33.08}, "mean_polar_shift_of_Ti_along_a_b_c_A": {"r²SCAN+rVV10": [0.023, -0.023, 0.0], "PBEsol": [0.02, -0.02, 0.0], "LDA": [0.017, -0.017, 0.0]}, "polarisation_of_the_ions'_shifts_by_formal_charges_uC_per_cm2": {"r²SCAN+rVV10": 1.4, "PBEsol": 2.4, "LDA": 3.2}, "what_explains_them_in_r²SCAN+rVV10": {"by_element": {"Ti": {"mean_bond_A": 1.94, "shortest_bond_A": 1.888, "coordination": 5.8, "largest_shift_A": 0.08, "mean_PBEsol_born_charge_along_a_b_c_e": [6.57, 6.57, 4.77]}, "Ga": {"mean_bond_A": 1.974, "shortest_bond_A": 1.922, "coordination": 5.9, "largest_shift_A": 0.08, "mean_PBEsol_born_charge_along_a_b_c_e": [3.11, 3.11, 4.23]}, "O": {"largest_shift_A": 0.57, "mean_PBEsol_born_charge_along_a_b_c_e": [-2.96, -2.96, -2.37]}, "H": {"mean_bond_A": 0.996, "shortest_bond_A": 0.996, "coordination": 1.0, "largest_shift_A": 0.59, "mean_PBEsol_born_charge_along_a_b_c_e": [0.86, 0.86, 0.39]}}, "framework's_bonds": {"ideal": 48, "lost": 0, "new": 0}, "valence_edge": {"over_the_mean_potential_at_the_oxygen_cores_eV": 122.44, "elements'_shares": {"O": 0.97}}, "conduction_edge": {"over_the_mean_potential_at_the_oxygen_cores_eV": 124.97, "elements'_shares": {"Ti": 0.98}}}, "changes": {"from": "anatase TiO₂, stress-free", "1000 over the mean static permittivity": {"r²SCAN+rVV10": 6.9, "PBEsol": 8.0, "LDA": 9.8, "methods_agree_on_the_sign": "yes"}, "the permittivity between fields of ±1 MV/cm along the most polarisable axis": {"r²SCAN+rVV10": -13.1, "PBEsol": -17.8, "LDA": -15.5, "methods_agree_on_the_sign": "yes"}, "the gap, in eV": {"r²SCAN+rVV10": -0.02, "PBEsol": 0.01, "LDA": 0.04, "HSE06": 0.0, "dielectric-dependent hybrid": 0.18, "methods_agree_on_the_sign": "too close to tell"}}, "r²SCAN+rVV10_structure": {"cell_A": [[3.742, 3.742, 0.029], [3.747, -3.747, 0.0], [-0.037, -0.037, -9.683]], "fractional_positions": {"Ti": "0.9944 0.5106 0.4978; 0.5056 0.0106 0.5022; 0.2458 0.2591 0.2568; 0.2542 0.7591 0.7432; 0.7594 0.2644 0.7530; 0.7406 0.7644 0.2470", "Ga": "0.9857 0.0010 0.9998; 0.5143 0.5010 0.0002", "O": "0.9962 0.5149 0.2903; 0.0087 0.5021 0.6999; 0.0052 0.9988 0.7953; 0.4913 0.0021 0.3001; 0.3195 0.1756 0.0337; 0.2491 0.2618 0.4548; 0.5038 0.0149 0.7097; 0.9933 0.0175 0.2048; 0.2509 0.7618 0.5452; 0.1805 0.6756 0.9663; 0.5067 0.5175 0.7952; 0.7493 0.2612 0.5422; 0.6867 0.8103 0.0446; 0.7507 0.7612 0.4578; 0.8133 0.3103 0.9554; 0.4948 0.4988 0.2047", "H": "0.0474 0.5427 0.9635; 0.4526 0.0427 0.0365"}}, "run_times": ["a search with the learned potential PET-MAD (26 atoms): 241 s on 16 vCPUs (AMD EPYC).", "a search with the learned potential PET-MAD (26 atoms): 300 s on 32 vCPUs (AMD EPYC).", "PBEsol relaxation in VASP, 7 runs (26 atoms): 98 to 278 s each on 16 vCPUs (AMD EPYC, Intel Xeon).", "PBEsol forces on displaced atoms in VASP, 4 runs (26 atoms): 939 to 1,191 s each on 16 vCPUs (AMD EPYC, Intel Xeon).", "r²SCAN+rVV10 relaxation in VASP (26 atoms): 997 s on 16 vCPUs (AMD EPYC).", "PBEsol permittivity and Born charges by perturbation theory in VASP, 2 runs (26 atoms): 524 to 581 s each on 16 vCPUs (AMD EPYC).", "r²SCAN+rVV10 forces on displaced atoms in VASP, 5 runs (26 atoms): 749 to 845 s each on 16 vCPUs (AMD EPYC, Intel Xeon).", "r²SCAN+rVV10 forces on a crystal that slides across the grid in VASP, 2 runs (26 atoms): 446 to 1,007 s each on 16 vCPUs (AMD EPYC, Intel Xeon).", "r²SCAN+rVV10 relaxation under constant forces in VASP, 2 runs (26 atoms): 1,155 to 1,264 s each on 16 vCPUs (AMD EPYC).", "r²SCAN+rVV10 levels on a fine mesh in VASP (26 atoms): 554 s on 16 vCPUs (AMD EPYC).", "PBEsol relaxation under constant forces in VASP, 2 runs (26 atoms): 149 to 193 s each on 16 vCPUs (AMD EPYC).", "PBEsol levels on a fine mesh in VASP, 2 runs (26 atoms): 235 to 275 s each on 16 vCPUs (AMD EPYC, Intel Xeon).", "LDA relaxation in VASP (26 atoms): 201 s on 16 vCPUs (AMD EPYC).", "LDA forces on displaced atoms in VASP (26 atoms): 530 s on 16 vCPUs (AMD EPYC).", "LDA permittivity and Born charges by perturbation theory in VASP (26 atoms): 569 s on 16 vCPUs (Intel Xeon).", "LDA relaxation under constant forces in VASP, 2 runs (26 atoms): 99 to 149 s each on 16 vCPUs (AMD EPYC, Intel Xeon).", "LDA levels on a fine mesh in VASP (26 atoms): 217 s on 16 vCPUs (AMD EPYC).", "HSE06 single point in VASP (26 atoms): 831 s on 32 vCPUs (AMD EPYC).", "dielectric-dependent hybrid single point in VASP (26 atoms): 1,084 s on 32 vCPUs (Intel Xeon)."]}